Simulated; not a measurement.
{"formula": "CsIO3", "space_group": "R3m", "property": "refractive index and optical absorption", "method": {"name": "r²SCAN by independent particles, moved to HSE06's gap, without excitons, local fields, phonons or spin–orbit coupling", "program": "dft", "known_error": "In our tests on 54 crystals with direct gaps over 1.2 eV, it missed the refractive index measured below the gap by 3% on average, while Abbe numbers were about a quarter too high, and absorption near the edge was often only half the measured."}, "notes": ["Local fields, which are strong in a molecule or a molecular ion, would lower the index most along its bonds, and can halve the birefringence. If p, d or f levels of I form a band edge, spin–orbit coupling mixes them, which can shrink the spread between polarisations.", "Coordinates of k are in the reciprocal axes of the conventional cell.", "The remaining notes are on the crystal's structure and ground state.", "The gap in r²SCAN is typically 20 to 30% too narrow, by our tests.", "With spin–orbit coupling a gap in r²SCAN is usually too narrow, so it needn't be nearer the real one than the gap without."], "caution": "Some of these results are doubtful; see the notes after them.", "structure": {"cell": {"a": 6.632, "c": 8.122}, "sites": [["Cs", "3a", 0, 0, 0], ["I", "3a", 0, 0, 0.4823], ["O", "9b", 0.1399, 0.8601, 0.3787]], "relaxed_in": "r²SCAN", "starting_structure": "a calculated one from the Open Quantum Materials Database"}, "values": {"refractive_index_at_long_wavelengths": 1.85, "electronic_permittivity": 3.42, "refractive_index_at_589_nm": 1.89, "refractive_index_at_589_nm_by_polarisation": {"across c": 1.95, "along c": 1.77}, "birefringence_at_long_wavelengths": 0.165, "birefringence_at_589_nm": 0.187, "abbe_number": 27, "onset_of_direct_absorption_at_1_per_μm_eV": 4.31, "onset_above_band_gap_eV": 0.01, "onset_of_direct_absorption_at_10_per_μm_eV": 4.82, "direct_absorption_at_589_nm_per_μm": 0, "efficiency_of_an_ideal_solar_cell_0.5_μm_thick_by_direct_absorption_percent": 0.0}, "ground_state": {"method": "r²SCAN", "program": "dft", "energy_above_hull_meV_per_atom": 0, "magnetic_order": "none"}, "notes_on_the_results": {"notes": ["Every transition is moved up by 0.80 eV, which makes the least direct gap 4.30 eV, as in HSE06. That is also its band gap.", "The transition across r²SCAN's least direct gap, at the zone-boundary point k = (0, 1, 0.5), is allowed: its Kane energy 2|p|²/m is 3.52 eV, as a mean over polarisations (5.3 across c and 0.00 along c). That is summed over the 2 transitions within about 0.03 eV of the lowest.", "Some polarisation reaches 1 per μm at 4.30 eV, and at 4.62 eV all of them do, a spread of 0.32 eV. By axis, it is first reached at 4.30 eV across c and 4.62 eV along c.", "Up to 11 eV, the mean ε₂, smoothed, has peaks of 3.0 at 6.2 eV and 3.1 at 8.9 eV.", "Spin–orbit coupling, which is left out, narrows the least direct gap by 0.20 eV, and may move the onsets by as much.", "The onsets share the error of HSE06's gap. In our tests on crystals other than halides to which it gave 4 to 6 eV, HSE06 missed 14 measured band gaps by 0.4 eV on average, nearly always too narrow, and 28 edges of absorption by as much, either way."]}, "run_times": {"this_property": ["HSE06 single point with band energies (5 atoms, 54 k-points, bands at 1 k-point): 8 s on 16 vCPUs (Intel Xeon).", "r²SCAN single point with independent-particle optics, 2 runs (5 atoms, 196 k-points): 7 s (1 k-point for the optics, 12 empty bands) and 67 s (21 empty bands) on 4 vCPUs (AMD EPYC).", "Together these used 7.1 vCPU-minutes."]}}